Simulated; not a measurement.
{"formula": "V3Ni5", "space_group": "Cmmm", "property": "magnetic moments under pressure", "method": {"name": "r²SCAN, from cells of slightly less and more volume with the shape and atoms relaxed, at 0 K", "program": "dft", "known_error": "In our tests of r²SCAN on three strongly magnetic metals, the net moment's fall with pressure was within 12% of the measured one in two of them, but three times too small in YFe₂, and in 29 crystals whose d ln m/d ln V was 1 or more, another meta-GGA found no magnetic order in half, and typically differed by a factor of two in the rest."}, "notes": ["The remaining notes are on the crystal's structure and ground state.", "r²SCAN can give a metal moments that are too large, or that the real one lacks, and can choose the wrong order."], "values": {"log_moment_slope_with_log_volume": 5.82, "hydrostatic_bulk_modulus_GPa": 208}, "structure": {"cell": {"a": 7.218, "b": 7.266, "c": 3.46}, "sites": [["V", "2a", 0, 0, 0], ["V", "4h", 0.2553, 0, 0.5], ["Ni", "2b", 0.5, 0, 0], ["Ni", "4e", 0.25, 0.25, 0], ["Ni", "4j", 0, 0.2525, 0.5]], "relaxed_in": "r²SCAN", "starting_structure": "a calculated one from the Alexandria database"}, "ground_state": {"method": "r²SCAN", "program": "dft", "energy_above_hull_meV_per_atom": 67, "magnetic_order": "antiferromagnetic"}, "notes_on_the_results": {"notes": ["With 2% less and more volume (steps of 0.02 in ln V), and the shape and atoms relaxed, in the same magnetic order, the pressure changes by +4.35 and −3.95 GPa, which is a bulk modulus of 208 GPa. Each 1% of volume changes a by 0.38%, b by 0.27% and c by 0.35%.", "The integral of the spin density's size, which is 0.37 μB per atom, changes by −12.02% when squeezed and by +11.27% when stretched, so d ln m/d ln V is 5.82."]}, "run_times": {"this_property": ["r²SCAN relaxation in a fixed cell, 6 runs (16 atoms, 500 k-points, spin-polarised): from 70 s to 3.0 min (both of those: 3 steps) on 16 vCPUs (Intel Xeon), summing to 12 min."]}}